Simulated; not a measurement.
{"formula": "CaCo(PO4)2", "space_group": "C2/m", "property": "plasma frequency and Fermi velocity", "method": {"name": "r²SCAN+U (U = 2.3 eV on Co)", "program": "The DFT code and BoltzTraP2 26.3.1", "known_error": "In our tests on 28 metals, its plasma frequencies missed the measured ones by 13% in the median and were mostly too high, most of all in the magnets Fe and FeSn, at 1.7 and 2.6 times the measured."}, "notes": ["BoltzTraP2 interpolated the bands from 1063 irreducible k-points. The sums over the Fermi surface are at 300 K, without spin–orbit coupling. The plasma frequency is Drude's, unscreened. All electrons are taken to have one mean free path λ, which isn't calculated. Correlations that make electrons heavier are left out.", "These figures depend on the U, and this method can leave a real Mott insulator metallic.", "These are the figures of the magnetic order that is given, and can change much with that order.", "The remaining notes are on the crystal's structure and ground state.", "r²SCAN+U can choose the wrong magnetic order, or give one to a crystal that really has none."], "caution": "The crystal's structure or ground state is in some doubt; see the notes after the results.", "structure": {"cell": {"a": 7.834, "b": 5.276, "c": 6.972, "beta": 93.13}, "sites": [["Ca", "2a", 0, 0, 0], ["Co", "2c", 0, 0, 0.5], ["P", "4i", 0.3648, 0, 0.725], ["O", "4i", 0.2329, 0, 0.5529], ["O", "4i", 0.2876, 0, 0.9216], ["O", "8j", 0.0272, 0.2572, 0.2854]], "relaxed_in": "r²SCAN+U (U = 2.3 eV on Co)", "starting_structure": "a calculated one from the Open Quantum Materials Database"}, "values": {"plasma_frequency_eV": 1.03, "rms_fermi_velocity_1e5_m_per_s": 1.37, "resistivity_times_mean_free_path_1e-16_ohm_m2": 71.8, "lowest_plasma_frequency_eV": 0.57, "highest_plasma_frequency_eV": 1.23, "resistivity_times_mean_free_path_along_best_axis_1e-16_ohm_m2": 54.9, "resistivity_times_mean_free_path_along_worst_axis_1e-16_ohm_m2": 182, "spin_polarisation_of_current_percent": 100}, "ground_state": {"method": "r²SCAN+U", "program": "dft", "energy_above_hull_meV_per_atom": 98, "magnetic_order": "ferromagnetic"}, "notes_on_the_results": {"notes": ["The plasma frequency is 1.23 eV along b, 1.16 at 12° from [10−1] and 0.57 at 19° from [101], with a root mean square of 1.03.", "The resistivity times λ is 54.9 × 10⁻¹⁶ Ω m² at 13° from [10−1], 55.3 along b and 182 at 20° from [101], with a harmonic mean of 71.8.", "The mean plasma frequency is 1.03 eV for the majority spin and 0.03 eV for the minority spin, which add in squares. In these sums the two spins have 0.26 and 0.00 states per eV and atom. With one relaxation time, the current's spin polarisation is 100%, in favour of the majority spin.", "The remaining notes are on the crystal's structure and ground state.", "The ground state's Fermi level lies about 0.4 eV below a gap of about 0.9 eV, with 1 hole between them for every 12 atoms.", "The crystal comes out as a metal with its U, which suits insulators: a U favours moments, and an order of charges or orbitals that would open a gap can be missed."]}, "run_times": {"this_property": ["r²SCAN+U single point with band energies, 6 runs (12 atoms, 675 k-points, spin-polarised): from 28 s (bands at 163 k-points) to 47 s (bands at 532 k-points) on 16 vCPUs (AMD EPYC), summing to 3.9 min.", "BoltzTraP2, band interpolation and Boltzmann transport, 3 runs (12 atoms, 6 bands): from 3 s (163 irreducible k-points) to 9 s (1,063 irreducible k-points) on 4 vCPUs (AMD EPYC), summing to 16 s.", "Together these used 64 vCPU-minutes."]}}